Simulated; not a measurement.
{"formula": "YCo3Ga2", "space_group": "Cmmm", "property": "Bader charges", "method": {"name": "r²SCAN, with Bader's analysis of the density", "program": "our DFT code", "known_error": "In our tests on over 100 crystals, our DFT code's and VASP's mean charges of an element differed by 0.01 e in the median, and by about 0.3 e at most, in perchlorates, where our DFT code's match a calculation with all the electrons."}, "notes": ["A Bader charge is not an oxidation state: in a salt it's usually smaller, and in an alloy it also counts how the atoms share the space.", "Our own script averages the atoms' charges, and gives any maximum of the density on a bond between two like atoms of a non-metal or metalloid to those atoms.", "Electrons between the atoms, as in an electride, count as an atom's unless the density has a maximum there.", "The remaining notes are on the crystal's structure and ground state.", "r²SCAN puts the magnetic metals Cr, Fe and Co too low in energy beside many of their compounds, so one that has been made can seem unstable, most of all where that element is among its competing phases.", "r²SCAN can give a metal moments that are too large, or that the real one lacks, and can choose the wrong order."], "caution": "The crystal's structure or ground state is in some doubt; see the notes after the results.", "structure": {"cell": {"a": 5.06, "b": 9.373, "c": 3.79}, "sites": [["Y", "2a", 0, 0, 0], ["Co", "2c", 0.5, 0, 0.5], ["Co", "4f", 0.25, 0.25, 0.5], ["Ga", "4i", 0, 0.3365, 0]], "relaxed_in": "r²SCAN", "starting_structure": "a calculated one from the Alexandria database"}, "values": {"mean_charges_e": {"Y": 1.7, "Co": -0.43, "Ga": -0.21}, "mean_basin_volumes_Å3": {"Y": 15.2, "Co": 15.1, "Ga": 14.6}}, "ground_state": {"method": "r²SCAN", "program": "our DFT code", "energy_above_hull_meV_per_atom": 94, "magnetic_order": "antiferromagnetic"}, "notes_on_the_results": {"notes": ["The remaining notes are on the crystal's structure and ground state.", "The crystal's relaxation began in space group P6/mmm with 6 atoms in the primitive cell, and didn't keep that symmetry.", "Another structure of this formula, one built by analogy with a form of TbCo₃Ga₂, in space group P-62m, lies 40 meV per atom below the crystal.", "Another structure of this formula, a measured one (COD 1524384) in space group P6/mmm, lies 19 meV per atom below the crystal.", "Against the structure on which the magnetic orders were first compared, the lowest one's relaxation strains the crystal by up to 3.8%."]}, "run_times": {"this_property": ["Our DFT code, r²SCAN single point with Bader charges (12 atoms, 480 k-points, spin-polarised): 20 s on 16 vCPUs (AMD EPYC)."]}}